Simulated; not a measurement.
{"formula": "Fr5CuBi2", "space_group": "R-3m", "property": "electric field gradients and quadrupole couplings", "method": {"name": "r²SCAN+rVV10", "program": "dft", "known_error": "In our tests on 74 crystals, 83 quadrupole couplings of various elements lay typically 10% from the measured ones, and within 25% four times in five, though small ones can be far off."}, "notes": ["The gradients are for atoms at rest. Vzz is the tensor's principal value of largest size. A coupling is the size of eQVzz/h, for the isotope's tabulated quadrupole moment Q (Stone, IAEA, INDC(NDS)-0833, 2021, and for Bi arXiv:2503.19488). A site's number counts its element's sites in the structure's order. The gradients are calculated with harder PAW data than usual, which can change the gradients at elements other than Bi by about a tenth.", "Spin–orbit coupling is left out, which can move the gradients at and beside Bi. In our tests it moved some heavy elements' by next to nothing, and Bi's in Bi₂Se₃ by over half.", "The remaining notes are on the crystal's structure and ground state.", "Nearly all the compounds of Fr from which the hull is built are copies of like elements' compounds, so a missing competing phase is likelier than usual.", "The ground state's two gaps alone don't show whether spin–orbit coupling has inverted the bands.", "With spin–orbit coupling a gap in r²SCAN+rVV10 is usually too narrow, unless the bands are inverted, so it needn't be nearer the real one than the gap without."], "caution": "The crystal's structure or ground state is in some doubt; see the notes after the results.", "structure": {"cell": {"a": 6.599, "c": 30.166}, "sites": [["Fr", "3a", 0, 0, 0], ["Fr", "6c", 0, 0, 0.1415], ["Fr", "6c", 0, 0, 0.2835], ["Cu", "3b", 0, 0, 0.5], ["Bi", "6c", 0, 0, 0.415]], "relaxed_in": "r²SCAN+rVV10", "starting_structure": "a guess, made by putting other elements into another crystal's structure, with its cell estimated from like compounds, by learned potentials and a fit to DFT's volumes"}, "values": {"sites": {"Fr1": {"Vzz_1e21_V_per_m2": 1.02, "asymmetry": 0.0}, "Fr2": {"Vzz_1e21_V_per_m2": 17.0, "asymmetry": 0.0}, "Fr3": {"Vzz_1e21_V_per_m2": 8.29, "asymmetry": 0.0}, "Cu": {"Vzz_1e21_V_per_m2": -6.77, "asymmetry": 0.0, "isotope": "63Cu", "quadrupole_coupling_size_MHz": 36.0, "highest_NQR_line_MHz": 18.0}, "Bi": {"Vzz_1e21_V_per_m2": 2.14, "asymmetry": 0.0, "Vzz_axis": "along c (towards a neighbouring Cu)", "isotope": "209Bi", "quadrupole_coupling_size_MHz": 21.9, "highest_NQR_line_MHz": 3.65}}}, "ground_state": {"method": "r²SCAN+rVV10", "program": "dft", "energy_above_hull_meV_per_atom": 28, "magnetic_order": "none"}, "notes_on_the_results": {"notes": ["By Löwdin's projections, Bi's p orbital along the axis of Vzz holds 1.45 electrons, and the two across it 1.59 each on average. These counts move charge from anions to cations, so they compare only between sites with like neighbours, and to about 0.03 electron. In our tests an imbalance of under 0.2 electron followed the gradient poorly.", "The remaining notes are on the crystal's structure and ground state.", "In r²SCAN+rVV10, a gap as narrow as this crystal's is often half the real one, or less."]}, "run_times": {"this_property": ["r²SCAN+rVV10 single point with electric field gradients (8 atoms, 108 k-points, 800 eV cutoff): 2.2 min on 4 vCPUs (Intel Xeon).", "r²SCAN+rVV10 single point (8 atoms, 108 k-points): 1.9 min on 4 vCPUs (Intel Xeon).", "Together these used 17 vCPU-minutes."]}}